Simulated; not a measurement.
{"formula": "Ca7SBr12", "space_group": "R-3", "property": "band gap", "method": {"name": "HSE06, without phonons or spin–orbit coupling, but for the values that name the coupling", "program": "dft", "known_error": "In our tests on crystals other than halides to which it gave 4 to 6 eV, HSE06 missed 14 measured band gaps by 0.4 eV on average, nearly always too narrow, and 28 edges of absorption by as much, either way."}, "notes": ["The change that spin–orbit coupling makes to the gap is from HSE06 made self-consistent with it.", "Coordinates of k are in the reciprocal axes of the conventional cell."], "structure": {"cell": {"a": 14.726, "c": 10.184}, "sites": [["Ca", "3a", 0, 0, 0], ["Ca", "18f", 0.0454, 0.179, 0.3355], ["S", "3b", 0, 0, 0.5], ["Br", "18f", 0.0267, 0.5867, 0.1608], ["Br", "18f", 0.046, 0.1742, 0.8296]], "relaxed_in": "r²SCAN+rVV10", "starting_structure": "a calculated one from the Alexandria database"}, "values": {"band_gap_eV": 5.48, "gap_type": "indirect", "valence_top_at": "Γ", "conduction_bottom_at": "zone-boundary point k = (0.5, 0.5, 0)", "least_direct_gap_eV": 5.61, "least_direct_gap_at": "zone-boundary point k = (0.5, 0.5, 0)", "band_gap_with_spin_orbit_eV": 5.33, "least_direct_gap_with_spin_orbit_eV": 5.55}, "ground_state": {"method": "r²SCAN+rVV10", "program": "dft", "energy_above_hull_meV_per_atom": 24, "band_gap_eV": 4.67, "magnetic_order": "none"}, "run_times": {"this_property": ["HSE06 single point (20 atoms, 2×2×2 k-mesh): 10 s on 16 vCPUs (AMD EPYC).", "r²SCAN+SOC single point with band energies (20 atoms, 3×3×3 k-mesh, with a search for the band edges over many further k-points): 13 s on 16 vCPUs (AMD EPYC).", "HSE06+SOC single point (20 atoms, 2×2×2 k-mesh): 34 s on 16 vCPUs (AMD EPYC).", "r²SCAN single point (20 atoms, 3×3×3 k-mesh): 21 s on 4 vCPUs (Intel Xeon).", "r²SCAN single point (20 atoms, 4×4×4 k-mesh): 6 s on 16 vCPUs (AMD EPYC).", "r²SCAN single point with band energies, 2 runs (20 atoms, 3×3×3 k-mesh): 7 s (bands at 32 k-points) and 11 s (bands at 39 k-points) on 16 vCPUs (AMD EPYC).", "Together these used 23 vCPU-minutes."]}}